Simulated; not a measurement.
{"formula": "KLaO2", "space_group": "R-3m", "property": "Raman spectrum", "method": {"name": "harmonic modes at Γ, from force constants, Born charges and Raman tensors by perturbation theory in r²SCAN, with Placzek's formula for a powder's areas at 532 nm and 300 K, off resonance", "program": "The DFT code, with our own scripts for the modes, their symmetries and their areas", "known_error": "In our tests on 40 insulators, half of 110 measured Raman lines were met within 1.4%, and nine in ten within 7%; the line of largest area was the one that is measured strongest in 8 of 10 crystals (whose spectra we took from memory), and no efficiency was set against a measured one."}, "notes": ["Strongest means of largest area. Widths aren't calculated, and a narrow line may stand taller.", "Only a few kinds of bond are examined in naming a mode's motion, so it may also stretch others.", "The remaining notes are on the crystal's structure and ground state.", "The gap in r²SCAN is typically 20 to 30% too narrow, by our tests."], "values": {"lines_allowed_by_symmetry": 2, "strongest_line_cm-1": 280, "strongest_line_percent_of_area": 96, "strongest_line_efficiency_1e-9_per_cm_per_sr": 250, "total_efficiency_1e-9_per_cm_per_sr": 260, "lines": [{"frequency_cm-1": 280, "symmetry": "Eg", "area_percent_of_strongest": 100, "kinetic_energy_and_motion": "O 100%; stretches La–O"}, {"frequency_cm-1": 419, "symmetry": "A1g", "area_percent_of_strongest": 4, "kinetic_energy_and_motion": "O 100%"}], "optical_modes_by_where_symmetry_allows_them": {"Raman": "A1g + Eg", "infrared": "2A2u + 2Eu"}, "mean_electronic_permittivity": 3.47}, "structure": {"cell": {"a": 3.717, "c": 18.651}, "sites": [["K", "3a", 0, 0, 0], ["La", "3b", 0, 0, 0.5], ["O", "6c", 0, 0, 0.2311]], "relaxed_in": "r²SCAN", "starting_structure": "a measured one from the Crystallography Open Database"}, "ground_state": {"method": "r²SCAN", "program": "dft", "energy_above_hull_meV_per_atom": 0, "magnetic_order": "none"}, "notes_on_the_results": {"notes": ["A separate calculation of its harmonic spectrum, by frozen waves, found no imaginary mode at its own wavevectors."]}, "run_times": {"this_property": ["r²SCAN DFPT Γ-point phonons, permittivity and Born charges with their ground state (4 atoms, 108 k-points, further k-points of its own for the field's response): 13 s on 4 vCPUs (AMD EPYC).", "r²SCAN DFPT Raman tensors and χ⁽²⁾ with their ground state (4 atoms, 5×5×5 k-mesh, further k-points of its own for the field's response): 11 s on 16 vCPUs (Intel Xeon).", "Together these used 3.8 vCPU-minutes."]}}